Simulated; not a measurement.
{"formula": "NbVSn", "space_group": "I4mm", "property": "relaxed structure and formation energy", "method": {"name": "r²SCAN", "program": "dft", "known_error": "On magnetic metals in our tests, it missed measured formation enthalpies by 0.08 eV per atom and volumes by 2% on average. Its competing phases and elements may have used any of our builds. Put on one zero, their energies agreed within 0.13 meV per atom in nine of ten, but about one magnetic run in fifty ended in another state."}, "notes": ["A learned potential took the relaxation's first steps, and DFT finished it. No distortion of lower symmetry was looked for, except any that an order of spins or orbitals brings, so the crystal may be unstable against one.", "The values with spin–orbit coupling rest on a further run, with no atom moved and the spins started along c. All the others leave it out.", "The hull is built from a list of measured and predicted phases of these elements, in the same method. Most of those were relaxed by a learned potential and then loosely by DFT, which in a few left the potential's cell as it was.", "In our tests the cohesive energies of 22 transition metals missed by 0.4 eV per atom on average, and a compound carries its elements' errors in proportion.", "The states at the Fermi level are averaged over about 0.1 eV.", "The formation energy is relative to bcc Nb, bcc V and grey Sn.", "Our list of phases has no other structure of this formula, so none was compared.", "r²SCAN puts grey tin, the reference for Sn, about 0.1 eV per atom too far below white tin, the metal (against the real difference in Mehl et al., arXiv:2010.07168). So a metal's formation energy can be about 0.1 eV too high for each Sn atom, as our fit to measured intermetallics also finds, with a wide scatter. That changes its energy above the hull only where elemental Sn is a competing phase."], "caution": "Some of these results are doubtful; see the notes after them.", "structure": {"cell": {"a": 3.417, "c": 9.026}, "sites": [["Nb", "2a", 0, 0, 0], ["V", "2a", 0, 0, 0.3567], ["Sn", "2a", 0, 0, 0.6828]], "relaxed_in": "r²SCAN", "before_relaxation": {"source": "a calculated one from the Alexandria database", "space_group": "I4mm", "cell": {"a": 3.428, "c": 9.069}, "sites": [["Nb", "2a", 0, 0, 0], ["V", "2a", 0, 0, 0.3576], ["Sn", "2a", 0, 0, 0.6832]]}}, "values": {"formation_energy_eV_per_atom": -0.103, "energy_above_hull_meV_per_atom": 87, "cohesive_energy_eV_per_atom": 4.89, "band_gap_eV": 0.0, "states_at_fermi_level_per_eV_per_atom": 0.43, "unenhanced_sommerfeld_coefficient_mJ_per_K2_per_mol_of_atoms": 1.01, "density_g_per_cm3": 8.27, "volume_Å3_per_atom": 17.56, "magnetic_order": "ferromagnetic", "kind_of_order_is_decided_in_this_method": false, "net_moment_μB_per_formula_unit": 0.25, "formation_energy_with_spin_orbit_eV_per_atom": -0.103, "band_gap_with_spin_orbit_eV": 0.0, "states_at_fermi_level_with_spin_orbit_per_eV_per_atom": 0.43, "dimensions_of_bonding": 3, "is_polar": true, "nearest_neighbours_Å": {"Nb–V": 2.74, "Nb–Sn": 2.86}, "neighbours": {"Nb": "5 V (4 at 2.74 and 1 at 3.22 Å), 5 Sn (1 at 2.86 and 4 at 2.93 Å) and 4 Nb at 3.42 Å", "V": "5 Nb (4 at 2.74 and 1 at 3.22 Å) and 5 Sn (4 at 2.88 and 1 at 2.94 Å)", "Sn": "5 Nb (1 at 2.86 and 4 at 2.93 Å), 5 V (4 at 2.88 and 1 at 2.94 Å) and 4 Sn at 3.42 Å"}, "shortest_distances_of_other_pairs_Å": {"V–V": 3.42}, "lowest_mixture_of_other_formulas": [{"formula": "V2Sn", "space_group": "I4/mmm", "share_of_atoms": 0.5, "formation_energy_eV_per_atom": -0.17, "structure_is_from": "OQMD"}, {"formula": "Nb3Sn", "space_group": "Pm-3n", "share_of_atoms": 0.296, "formation_energy_eV_per_atom": -0.226, "structure_is_from": "the Materials Project"}, {"formula": "Nb6Sn5", "space_group": "Immm", "share_of_atoms": 0.204, "formation_energy_eV_per_atom": -0.183, "structure_is_from": "the Materials Project"}], "energy_above_that_mixture_meV_per_atom": 87}, "notes_on_the_results": {"notes": ["The magnetic order is undecided, since the lowest states are too close to rank with confidence. DFT often gives a metal weak moments that the real one lacks, so this one's may not be real."]}, "run_times": {"relaxation_and_ground_state": ["The learned potential PET-OMat, first guess at the structure, which DFT may not use (3 atoms): 7 s on 4 vCPUs (AMD EPYC).", "r²SCAN single point, 10 runs: from 6 s (3 atoms, 576 k-points, light settings) to 19 s (6 atoms, 288 k-points, spin-polarised, light settings) on 4 vCPUs (AMD EPYC), summing to 1.9 min.", "r²SCAN single point, 2 runs (spin-polarised): 15 s (12 atoms, 144 k-points, light settings) and 25 s (6 atoms, 2,000 k-points) on 16 vCPUs (AMD EPYC).", "r²SCAN relaxation, 2 runs (3 atoms, 5 steps): 13 s (800 k-points) and 15 s (864 k-points, spin-polarised) on 4 vCPUs (AMD EPYC).", "r²SCAN relaxation, 3 runs: from 11 s (6 atoms, 384 k-points, spin-polarised, 5 steps) to 25 s (3 atoms, 4,000 k-points, spin-polarised, 6 steps) on 16 vCPUs (AMD EPYC), summing to 49 s.", "r²SCAN single point with band energies (3 atoms, 4,000 k-points, bands at 348 k-points, spin-polarised): 15 s on 16 vCPUs (AMD EPYC).", "r²SCAN single point with density of states (3 atoms, 3,087 k-points, spin-polarised): 37 s on 4 vCPUs (AMD EPYC).", "r²SCAN+SOC single point with density of states (3 atoms, 3,087 k-points): 26 s on 16 vCPUs (AMD EPYC).", "Together these used 47 vCPU-minutes."]}}